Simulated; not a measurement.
{"formula": "Pd4Pt2B", "space_group": "Fddd", "property": "orbital make-up of the electronic states", "method": {"name": "r²SCAN, with Löwdin's projections of the states", "program": "our DFT code", "known_error": "In our tests on 61 crystals, our DFT code and VASP agreed within 0.05 eV on a centre and 1 point on a share nine times in ten, but another choice of orbitals often changes a share by 10 to 60% of itself, and typically moves a centre by 0.1 eV, or by 0.3 for an early metal's d and 0.7 for a metal's p."}, "notes": ["Our DFT code projects the states on free atoms' orbitals, made orthogonal by Löwdin's method, and our own script averages over energy, so counts and shares are approximate.", "A shell's centre is the mean energy of the middle 80% of its filled states, over all its element's atoms, and its marks are the means around their 10% and 90% points. Its count includes its share of the bonds, so a formally empty shell has one too.", "Energies are from the Fermi level, and states are counted down to −12 eV, or −17 for B 2p. A shell may have gaps between its marks, so its centre is a mean and needn't be a level. Weight in a distant band can pull a mark far out, and the centre too.", "Densities of states are of both spins, and are converged to about 5%, except beside narrow peaks and in dips. Those at the Fermi level are averaged over about 0.1 eV, so beside a steep edge they take in its tail.", "The rest of the states lies in shells that aren't named, such as most elements' outer s, or in no orbital, as between the atoms. Most metals' empty p shells aren't projected on, so their neighbours' counts and shares take in part of that weight.", "These states are calculated without spin–orbit coupling, which would split Pt 5d."], "structure": {"origin_choice": 2, "cell": {"a": 5.764, "b": 7.993, "c": 17.169}, "sites": [["Pd", "32h", 0.1173, 0.3745, 0.9602], ["Pt", "16f", 0.125, 0.3797, 0.125], ["B", "8a", 0.125, 0.125, 0.125]], "relaxed_in": "r²SCAN", "starting_structure": "a calculated one, made by putting other elements into a structure from the Materials Project or the Crystallography Open Database and relaxing it with the learned potential PET-OMat"}, "values": {"filled_shells": {"Pd 4d": {"electrons_per_atom": 9.3, "centre_eV": -2.63, "lower_mark_eV": -5.0, "upper_mark_eV": -0.6}, "Pt 5d": {"electrons_per_atom": 9.0, "centre_eV": -2.92, "lower_mark_eV": -5.4, "upper_mark_eV": -0.5}, "B 2p": {"electrons_per_atom": 2.3, "centre_eV": -5.39, "lower_mark_eV": -6.6, "upper_mark_eV": -2.4}}, "states_at_the_fermi_level_per_eV_per_atom": 0.76, "mean_states_per_eV_per_atom_in_ranges_from_the_fermi_level": {"−1.5 to 0 eV": 1.45, "−0.3 to 0 eV": 1.33, "0 to 0.3 eV": 0.42, "0 to 1.5 eV": 0.32}, "shares_at_the_fermi_level_percent": {"Pd 4d": 55, "Pt 5d": 35, "B 2p": 1, "the rest": 8}, "states_at_the_fermi_level_per_eV_per_atom_of_its_element": {"Pd 4d": 0.73, "Pt 5d": 0.94, "B 2p": 0.07}}, "ground_state": {"method": "r²SCAN", "program": "our DFT code", "energy_above_hull_meV_per_atom": 3, "magnetic_order": "none"}, "notes_on_the_results": {"notes": ["Within 1.5 eV of the Fermi level the density of states, per eV and atom and averaged over about 0.1 eV, is highest (1.90) at −0.45 eV. Within 1.5 eV of the Fermi level it is lowest (0.28) at +1.45 eV."]}, "run_times": {"this_property": ["Our DFT code, r²SCAN single point with density of states (14 atoms, 8×8×8 k-mesh, 15×15×15 k-mesh for the density of states): 56 s on 16 vCPUs (AMD EPYC)."]}}